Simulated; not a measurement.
{"material": "amorphous SiO₂/largely crystalline HfO₂ with an oxide layer of 50% Dy and 50% Ra, at 3.6×10¹⁴ cations/cm²", "family": "thinner and thicker dipole layers between amorphous silica and largely crystalline hafnia", "design": {"dopant": "Ra", "codopant": "Dy", "share": 50, "cations": 4}, "added_cations_1e14_per_cm2": {"Dy": 1.81, "Ra": 1.81}, "method": "Learned potentials made this structure. NEP89 quenched the two films, and PET-MAD relaxed them, and then, with every mass set to 25 u, melted the middle of the stack at 5000 K, held it at 3200 K for 4.5 ps, cooled it to 1400 K in 9 ps and then to 100 K, and relaxed it. r²SCAN in our DFT code at 500 eV (PAW, Γ point, dipole correction) then relaxed it for up to 12 steps, towards 0.12 eV/Å. Atoms tagged 0 stayed where the potentials put them, and those tagged 2 moved as one body. The undoped stacks' and crystalline oxides' values were calculated beforehand in our DFT code, with the same PAW files. A threshold shift is the vacuum step of a blank, which is the same stack with a layer of HfO₂, less this stack's. The learned potential is poor for open 4f shells, so it melted Y in place of Dy, and only the DFT relaxation tells the two apart. There Dy is trivalent, with its 4f electrons held in the core, so their levels are left out of the gap. The blank's layer has as many cations as this one. What HSE06 adds to the blank is taken from a blank with eight. No cell was tested for whether bonds still join the silica to the hafnia.", "check_against_measurements": "At this dose the method failed its check. With La, Al and Y, mean shifts from the blank were 0.165 V off, where predicting no shift gives 0.166, though the three came out in the measured order. From the stack with no layer, which wasn't the check's zero, they were 0.05 V off. The measured values were interpolated or scaled from other doses, and the other elements and quantities are unchecked at this one. Measured with Dy alone, in other stacks: about −0.25 V from a 1 nm cap, of which an unknown share reached the interface (Van Elshocht et al., Journal of Vacuum Science and Technology B 27, 209, 2009). No measured shift was compared for Ra.", "limits": "There is no silicon channel, gate metal or fixed charge, and the layer was put at the interface by hand. The potentials have no explicit long-range electrostatics. PET-MAD's energies favour large dipoles more than r²SCAN's do, so it probably exaggerates differences between layers. The slab's free faces can set its gap. The melt's height is fixed by an assumed volume for each oxide, which the added thickness mostly repeats.", "note": "This is one small glass. Its step scatters from glass to glass by 0.6 to 1.2 V, depending on the layer, so only the mean of many is a prediction. A state's shares are as our DFT code divides it among the atoms, and another division would give other shares.", "caution": "Some of these results are doubtful; see the notes after them.", "zero_of_the_shifts": "The blank only adds HfO₂ to HfO₂, which should shift nothing, yet its vacuum step lies 0.21 ± 0.05 V from that of the stack with no layer, for an unknown cause. So the zero of these shifts is unsure by about that much, and those from the blank were mostly more negative than the measured ones.", "threshold_shift_of_all_cells_V": {"mean": -0.518, "standard_error": 0.079, "cells": 128, "mean_from_the_stack_with_no_layer": -0.305}, "r2SCAN": {"vacuum_step_hafnia_less_silica_eV": -1.179, "slab_gap_eV": 4.099, "highest_filled_state_shares": {"O": 0.95, "Si": 0.02, "Hf": 0.02, "Ra": 0.01, "Dy": 0.0}, "lowest_empty_state_shares": {"O": 0.44, "Si": 0.0, "Hf": 0.54, "Ra": 0.01, "Dy": 0.0}, "threshold_shift_V": -0.331, "largest_force_left_eV_per_angstrom": 0.055, "dopants": {"Dy": {"effective_coordination_number": 5.18, "oxygen_bond_angstrom": 2.27, "share_of_its_oxygens_on_Si": 0.36, "share_of_its_oxygens_on_Hf": 0.73}, "Ra": {"effective_coordination_number": 6.86, "oxygen_bond_angstrom": 2.85, "share_of_its_oxygens_on_Si": 0.29, "share_of_its_oxygens_on_Hf": 0.88}}, "Si_O_Si_bridges": 42, "oxygens_on_one_Si": 12, "O_O_bonds": 0}, "structure_from_the_learned_potentials": {"cell_angstrom": [10.5, 10.5, 28.0], "elements": "O O O O O O Si O Si Si Si O O O O O Si Si Si O O O O O O Si Si Si O O O Si O O O O Si O O O O Si O O O O Si Si O O Si Si O O Si O O O O O Si Si Si Si O O O Si O O O Si O O Hf O O Hf O Hf O O O Hf O Hf O O O O Hf O Hf Hf Hf Hf O O O O O O Hf O O O Hf O Hf O O O O Hf O O Hf Hf O O O Hf O O Hf O Hf O O O Hf Hf O O O Hf Hf O O O O Hf O O Ra Dy O O Ra Dy O O O", "tags": "101110011011010001010010011000100001011110010000100011110011111001010101211122122221221112212111211211222111121122221212211221122111221221112221111111111", "positions_angstrom": [[7.866, 2.516, 9.855], [5.072, 6.774, 6.348], [6.015, 6.09, 14.072], [8.185, 7.959, 14.603], [10.488, 8.221, 13.91], [7.881, 7.636, 6.011], [1.552, 8.604, 6.353], [5.911, 8.885, 10.425], [3.23, 6.01, 9.556], [4.148, 9.952, 6.186], [9.097, 0.844, 12.689], [3.896, 8.848, 12.026], [2.979, 3.093, 6.255], [2.947, 2.608, 11.91], [3.766, 5.393, 8.078], [9.77, 1.144, 8.443], [4.413, 2.364, 6.487], [4.292, 8.963, 10.469], [8.202, 1.289, 8.846], [3.772, 4.89, 10.66], [1.189, 4.68, 7.837], [5.832, 3.13, 6.179], [3.407, 0.154, 13.854], [2.469, 7.542, 7.218], [9.342, 5.638, 5.29], [9.307, 7.141, 13.8], [4.296, 9.251, 13.523], [9.357, 4.074, 5.736], [6.7, 7.83, 8.202], [0.802, 9.751, 7.217], [1.615, 6.219, 9.558], [0.252, 5.694, 8.698], [4.373, 0.968, 5.638], [9.897, 6.681, 7.698], [2.63, 5.498, 5.755], [8.606, 8.277, 9.947], [3.447, 0.871, 8.64], [9.244, 10.009, 11.766], [0.447, 9.836, 9.783], [7.151, 4.326, 11.909], [8.914, 6.518, 12.347], [7.42, 2.819, 6.459], [1.883, 1.278, 8.457], [5.448, 2.694, 11.0], [0.444, 3.66, 5.649], [4.423, 2.023, 8.075], [1.805, 4.212, 6.38], [0.62, 0.262, 8.456], [8.804, 0.436, 14.229], [3.784, 10.035, 7.778], [9.432, 7.019, 6.158], [6.34, 7.835, 6.625], [3.802, 7.541, 9.796], [9.824, 5.412, 10.009], [7.174, 8.826, 9.427], [0.704, 5.25, 12.345], [8.34, 2.939, 5.05], [7.462, 1.465, 7.392], [5.816, 9.475, 13.972], [3.732, 0.013, 10.07], [4.176, 3.586, 11.569], [10.24, 6.172, 11.419], [6.345, 4.729, 13.281], [3.541, 6.37, 6.803], [8.438, 3.956, 7.135], [7.518, 10.408, 9.274], [2.795, 9.296, 5.481], [7.068, 2.809, 11.242], [5.598, 9.187, 6.061], [0.265, 7.712, 11.176], [0.24, 7.899, 5.614], [9.893, 8.976, 10.687], [7.774, 3.116, 20.931], [4.484, 9.634, 16.746], [7.972, 6.661, 18.731], [8.002, 6.136, 16.821], [7.774, 10.117, 20.932], [3.936, 1.362, 21.428], [4.264, 3.293, 16.771], [1.27, 6.611, 22.524], [7.818, 1.364, 22.889], [10.302, 6.613, 21.13], [10.302, 3.113, 21.132], [2.508, 9.624, 15.65], [2.565, 4.862, 22.9], [1.271, 3.111, 22.524], [9.936, 0.406, 17.097], [7.72, 3.075, 16.988], [6.552, 0.543, 18.263], [7.818, 4.863, 22.887], [6.525, 3.11, 22.518], [6.398, 7.932, 18.537], [9.188, 4.862, 21.416], [7.8, 3.374, 18.909], [8.415, 4.493, 15.765], [4.915, 10.01, 18.601], [0.124, 1.362, 22.944], [6.494, 5.154, 18.938], [1.446, 3.007, 17.794], [5.378, 1.361, 22.95], [4.784, 4.12, 13.058], [1.886, 2.782, 14.568], [1.271, 10.11, 22.524], [0.124, 4.863, 22.946], [2.524, 6.615, 20.942], [9.06, 4.843, 19.223], [0.833, 4.583, 14.229], [2.311, 0.608, 17.01], [3.269, 3.009, 18.428], [10.3, 10.111, 21.133], [0.008, 1.648, 12.512], [0.942, 8.664, 16.353], [5.049, 10.111, 21.137], [6.525, 6.61, 22.517], [2.565, 1.365, 22.901], [5.378, 8.36, 22.949], [9.675, 9.455, 15.352], [9.188, 1.362, 21.416], [9.658, 5.749, 14.64], [2.523, 3.116, 20.941], [7.775, 6.615, 20.931], [4.886, 6.45, 18.686], [0.964, 0.285, 14.77], [2.566, 8.364, 22.898], [3.937, 8.361, 21.427], [9.094, 8.431, 19.193], [1.885, 1.442, 13.172], [5.378, 4.861, 22.949], [7.817, 8.363, 22.886], [7.943, 9.427, 16.584], [8.371, 10.273, 18.384], [0.774, 1.789, 16.389], [0.124, 8.36, 22.946], [5.049, 3.111, 21.137], [8.868, 1.576, 19.27], [6.525, 10.11, 22.518], [9.188, 8.361, 21.416], [4.822, 6.445, 16.749], [3.981, 1.232, 19.231], [2.192, 5.532, 15.089], [5.049, 6.61, 21.135], [3.936, 4.861, 21.428], [2.523, 10.118, 20.942], [3.778, 4.827, 19.243], [6.234, 1.274, 15.383], [6.226, 7.925, 15.583], [3.921, 8.286, 19.278], [7.058, 3.821, 14.45], [1.265, 9.022, 18.842], [4.155, 4.955, 15.342], [7.754, 1.744, 12.282], [3.65, 8.227, 14.606], [10.106, 3.423, 15.558]]}, "structure_after_r2SCAN": {"cell_angstrom": [10.5, 10.5, 28.0], "elements": "O O O O O O Si O Si Si Si O O O O O Si Si Si O O O O O O Si Si Si O O O Si O O O O Si O O O O Si O O O O Si Si O O Si Si O O Si O O O O O Si Si Si Si O O O Si O O O Si O O Hf O O Hf O Hf O O O Hf O Hf O O O O Hf O Hf Hf Hf Hf O O O O O O Hf O O O Hf O Hf O O O O Hf O O Hf Hf O O O Hf O O Hf O Hf O O O Hf Hf O O O Hf Hf O O O O Hf O O Ra Dy O O Ra Dy O O O", "tags": "101110011011010001010010011000100001011110010000100011110011111001010101211122122221221112212111211211222111121122221212211221122111221221112221111111111", "positions_angstrom": [[7.818, 2.536, 9.816], [5.072, 6.774, 6.348], [5.975, 6.073, 14.089], [8.064, 8.018, 14.574], [10.368, 8.271, 13.893], [7.881, 7.636, 6.011], [1.552, 8.604, 6.353], [5.902, 8.888, 10.426], [3.213, 6.028, 9.545], [4.148, 9.952, 6.186], [9.002, 0.85, 12.63], [3.839, 8.84, 12.008], [2.979, 3.093, 6.255], [2.866, 2.613, 11.885], [3.766, 5.393, 8.078], [9.77, 1.144, 8.443], [4.413, 2.364, 6.487], [4.28, 8.968, 10.472], [8.202, 1.289, 8.846], [3.71, 4.894, 10.636], [1.189, 4.68, 7.837], [5.832, 3.13, 6.179], [3.281, 0.182, 13.818], [2.469, 7.542, 7.218], [9.342, 5.638, 5.29], [9.177, 7.202, 13.765], [4.124, 9.236, 13.536], [9.357, 4.074, 5.736], [6.7, 7.83, 8.202], [0.802, 9.751, 7.217], [1.602, 6.248, 9.53], [0.252, 5.694, 8.698], [4.373, 0.968, 5.638], [9.897, 6.681, 7.698], [2.63, 5.498, 5.755], [8.608, 8.277, 9.898], [3.447, 0.871, 8.64], [9.182, 10.013, 11.712], [0.453, 9.837, 9.782], [7.067, 4.343, 11.862], [8.816, 6.594, 12.29], [7.42, 2.819, 6.459], [1.883, 1.278, 8.457], [5.37, 2.703, 10.97], [0.444, 3.66, 5.649], [4.423, 2.023, 8.075], [1.805, 4.212, 6.38], [0.62, 0.262, 8.456], [8.683, 0.44, 14.157], [3.784, 10.035, 7.778], [9.432, 7.019, 6.158], [6.34, 7.835, 6.625], [3.802, 7.549, 9.776], [9.801, 5.417, 9.988], [7.163, 8.83, 9.429], [0.577, 5.244, 12.34], [8.34, 2.939, 5.05], [7.462, 1.465, 7.392], [5.639, 9.402, 14.018], [3.739, 0.022, 10.061], [4.095, 3.588, 11.546], [10.155, 6.193, 11.408], [6.257, 4.732, 13.248], [3.541, 6.37, 6.803], [8.438, 3.956, 7.135], [7.506, 10.409, 9.258], [2.795, 9.296, 5.481], [6.994, 2.828, 11.195], [5.598, 9.187, 6.061], [0.237, 7.713, 11.168], [0.24, 7.899, 5.614], [9.875, 8.979, 10.667], [7.515, 3.249, 20.866], [4.307, 9.706, 16.646], [7.764, 6.746, 18.656], [7.82, 6.2, 16.751], [7.514, 10.25, 20.866], [3.676, 1.495, 21.363], [4.021, 3.47, 16.734], [1.011, 6.744, 22.458], [7.559, 1.497, 22.823], [10.043, 6.746, 21.064], [10.042, 3.246, 21.066], [2.337, 9.682, 15.657], [2.306, 4.995, 22.834], [1.011, 3.244, 22.459], [9.726, 0.524, 17.047], [7.499, 3.163, 16.938], [6.307, 0.542, 18.221], [7.558, 4.996, 22.821], [6.266, 3.243, 22.453], [6.21, 7.949, 18.349], [8.928, 4.995, 21.351], [7.562, 3.495, 18.847], [8.221, 4.528, 15.694], [4.565, 10.216, 18.496], [-0.135, 1.494, 22.879], [6.269, 5.245, 18.89], [1.186, 3.148, 17.754], [5.119, 1.494, 22.884], [4.682, 4.173, 13.01], [1.735, 2.831, 14.533], [1.012, 10.243, 22.459], [-0.136, 4.996, 22.88], [2.265, 6.748, 20.877], [8.846, 4.955, 19.169], [0.656, 4.605, 14.232], [2.194, 0.739, 16.977], [3.011, 3.182, 18.371], [10.041, 10.244, 21.068], [-0.095, 1.667, 12.462], [0.76, 8.747, 16.392], [4.789, 10.244, 21.071], [6.265, 6.743, 22.452], [2.306, 1.498, 22.835], [5.118, 8.493, 22.884], [9.536, 9.507, 15.333], [8.929, 1.495, 21.351], [9.481, 5.788, 14.582], [2.264, 3.249, 20.876], [7.516, 6.748, 20.866], [4.696, 6.559, 18.605], [0.822, 0.336, 14.748], [2.306, 8.497, 22.833], [3.678, 8.494, 21.361], [8.846, 8.514, 19.137], [1.768, 1.468, 13.163], [5.118, 4.994, 22.884], [7.558, 8.496, 22.82], [7.776, 9.499, 16.543], [8.177, 10.379, 18.333], [0.613, 1.849, 16.381], [-0.136, 8.493, 22.881], [4.789, 3.244, 21.071], [8.598, 1.701, 19.217], [6.266, 10.243, 22.453], [8.929, 8.494, 21.35], [4.587, 6.538, 16.68], [3.77, 1.456, 19.188], [1.975, 5.578, 15.116], [4.79, 6.743, 21.069], [3.676, 4.994, 21.362], [2.264, 10.25, 20.877], [3.502, 5.001, 19.19], [6.14, 1.233, 15.294], [6.161, 7.971, 15.673], [3.753, 8.414, 19.207], [6.952, 3.755, 14.358], [1.046, 8.458, 18.902], [3.976, 5.062, 15.262], [7.66, 1.733, 12.209], [3.356, 8.247, 14.558], [9.914, 3.462, 15.522]]}, "notes_on_the_results": {"known_limit": "Where our DFT code holds a lanthanide's 4f shell in the core, it uses pslibrary's PAW files with an added f projector. That projector was set by agreement with VASP, so a repeat in VASP isn't wholly independent. "}, "run_times": ["melt and quench of 2 cells with the learned potential PET-MAD, 64 runs (153 atoms): 2,595 to 5,361 s each on 4 vCPUs (AMD EPYC, Intel Xeon).", "r²SCAN relaxation in our DFT code, 128 runs (153 atoms): 208 to 2,687 s each on 16 vCPUs (AMD EPYC, Intel Xeon).", "HSE06 single point in our DFT code, 4 runs (153 atoms): 413 to 945 s each on 16 vCPUs (AMD EPYC, Intel Xeon)."]}